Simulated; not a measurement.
{"formula": "Pt6Zn5In", "space_group": "Immm", "property": "electric field gradients and quadrupole couplings", "method": {"name": "r²SCAN", "program": "dft", "known_error": "These runs use's own PAW data, which differ from the ground state's."}, "notes": ["The gradients are for atoms at rest. Vzz is the tensor's principal value of largest size. A coupling is the size of eQVzz/h, for the isotope's tabulated quadrupole moment Q (Stone, IAEA, INDC(NDS)-0833, 2021). A site's number counts its element's sites in the structure's order.", "Spin–orbit coupling is left out, which can move the gradients at and beside Pt and In. In our tests it moved some heavy elements' by next to nothing, and Bi's in Bi₂Se₃ by over half."], "caution": "Some of these results are doubtful; see the notes after them.", "structure": {"cell": {"a": 4.053, "b": 7.15, "c": 12.199}, "sites": [["Pt", "4g", 0, 0.2353, 0], ["Pt", "8l", 0, 0.2567, 0.3314], ["Zn", "2b", 0, 0.5, 0.5], ["Zn", "4i", 0, 0, 0.17], ["Zn", "4j", 0.5, 0, 0.331], ["In", "2c", 0.5, 0.5, 0]], "relaxed_in": "r²SCAN", "starting_structure": "a calculated one from the Alexandria database"}, "values": {"sites": {"Pt1": {"Vzz_1e21_V_per_m2": 16.6, "asymmetry": 0.04, "Vzz_axis": "along b"}, "Pt2": {"Vzz_1e21_V_per_m2": 18.2, "asymmetry": 0.01, "Vzz_axis": "along b"}, "Zn1": {"Vzz_1e21_V_per_m2": 1.8, "asymmetry": 0.91, "isotope": "67Zn", "quadrupole_coupling_size_MHz": 5.3, "highest_NQR_line_MHz": 1.42}, "Zn2": {"Vzz_1e21_V_per_m2": -2.3, "asymmetry": 0.13, "isotope": "67Zn", "quadrupole_coupling_size_MHz": 6.79, "highest_NQR_line_MHz": 2.03}, "Zn3": {"Vzz_1e21_V_per_m2": -2.76, "asymmetry": 0.2, "isotope": "67Zn", "quadrupole_coupling_size_MHz": 8.14, "highest_NQR_line_MHz": 2.42}, "In": {"Vzz_1e21_V_per_m2": -6.42, "asymmetry": 0.31, "isotope": "115In", "quadrupole_coupling_size_MHz": 120, "highest_NQR_line_MHz": 19.8}}}, "ground_state": {"method": "r²SCAN", "program": "dft", "energy_above_hull_meV_per_atom": 27, "magnetic_order": "none"}, "notes_on_the_results": {"notes": ["By Löwdin's projections in the DFT code, Pt1's d orbitals hold 9.26 electrons, and dxy + dx²−y² − (dxz + dyz)/2 − dz² is −0.04, with z along the axis of Vzz; Pt2's d orbitals hold 9.27 electrons, and dxy + dx²−y² − (dxz + dyz)/2 − dz² is −0.06, with z along the axis of Vzz. These counts move charge from anions to cations, so they compare only between sites with like neighbours, and to about 0.03 electron. A positive imbalance makes Vzz more positive, but uneven p orbitals, which aren't counted, often outweigh it.", "The gradient at Pt1 and Pt2 is what is left of large parts that cancel.", "At Zn1, Zn2, Zn3 and In, a coarser mesh of k-points may change the gradient by up to a quarter, or by 0.04 × 10²¹ V/m² where it is small.", "We haven't compared a gradient at Pt1 and Pt2 with measurement, so the known error doesn't cover it.", "Where the asymmetry is near 1, Vzz's sign and axis say little."]}, "run_times": {"this_property": ["r²SCAN single point with electric field gradients (12 atoms, 1,080 k-points): 46 s on 4 vCPUs (Intel Xeon).", "r²SCAN single point with electric field gradients on a coarser k-mesh as a check (12 atoms, 480 k-points): 21 s on 4 vCPUs (Intel Xeon).", "r²SCAN single point (12 atoms, 480 k-points): 43 s on 4 vCPUs (AMD EPYC).", "Together these used 7.3 vCPU-minutes."]}}